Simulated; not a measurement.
{"formula": "NaMgF3", "space_group": "Pnma", "property": "the elastic constants, and the bulk, shear and Young's moduli", "method": {"name": "small strains, starting from the crystal as relaxed in r²SCAN", "program": "VASP 6.6.1", "run_in": "r²SCAN", "as_run": ["VASP strained the relaxed crystal, in r²SCAN."], "in_general": "The cell is strained slightly along each independent direction, its atoms are relaxed, and the elastic constants are read from the stresses, in the ground state's own method and magnetic order. The moduli are Hill's means for a dense polycrystal at 0 K. They say how a perfect crystal gives at first, and nothing of when it yields or breaks. Our DFT code, VASP or ABINIT gives the forces and stresses, and our own scripts fit the constants to them. Outside our DFT code they also relax the atoms, and they correct VASP's stress for its cutoff."}, "notes": ["VASP strained the relaxed crystal, in r²SCAN."], "caution": "Some of these results are doubtful; see the notes after them.", "values": {"bulk_modulus_in_GPa": null, "shear_modulus_in_GPa": null, "Young's_modulus_in_GPa": null}, "structure": {"cell": {"a": 5.47, "b": 7.6, "c": 5.306}, "sites": [["Na", "4c", 0.0526, 0.25, 0.4857], ["Mg", "4a", 0, 0, 0], ["F", "4c", 0.4691, 0.25, 0.5952], ["F", "8d", 0.2042, 0.5499, 0.7013]], "relaxed_in": "r²SCAN", "starting_structure": "a measured one from the Crystallography Open Database"}, "notes_on_the_results": {"notes": ["Stiffness: no reliable result. Two cells with opposite strains lie on average 0.07 meV per atom lower than they would if their stress were linear in the strain, so the stresses give no reliable elastic constants. That happens where the atoms are about to shift off their places, and any strain of that kind tips them.", "A linear fit to the stresses all the same gives, in GPa, C₁₁ = 156, C₁₂ = 45.8, C₁₃ = 57.8, C₂₂ = 153, C₂₃ = 40.9, C₃₃ = 133, C₄₄ = 43.1, C₅₅ = 52.3, C₆₆ = 49.7 (atoms relaxed under strains of about 1%, x along a and y in the plane of a and b). Hill's mean of those gives a bulk modulus of 80.9 GPa and a shear modulus of 48.5 GPa. These numbers may be far off, and don't count as results."]}, "run_times": {"this_calculation": ["The learned potential PET-OMat, finite-difference Hessian to precondition DFT's relaxation, 7 runs (20 atoms): 9 to 17 s each on 4 vCPUs (AMD EPYC), summing to 1.8 min.", "VASP, r²SCAN relaxation in a fixed cell for the elastic constants, 7 runs (20 atoms, 90 k-points): from 4.4 min (2 steps) to 11 min (4 steps) on 16 vCPUs, summing to 43 min.", "Together these used 12 vCPU-hours."]}}